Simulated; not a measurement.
{"formula": "CuRhSe4", "space_group": "P2/m", "property": "band gap", "method": {"name": "HSE06, without phonons or spin–orbit coupling", "program": "dft", "known_error": "In our tests HSE06 closed several narrow gaps, of up to 0.3 eV, and an optical one of 0.75 eV. A zero can also be false where the real crystal has a lower symmetry."}, "notes": ["The calculation keeps the crystal's symmetry, so it could miss a gap that needs orbitals or charges to order, or atoms to pair.", "The remaining notes are on the crystal's structure and ground state.", "r²SCAN puts Cu's and Ag's filled d levels too high, so such a compound's gap is typically 0.6 to 1.1 eV too narrow, and can close."], "values": {"band_gap_eV": 0.0}, "structure": {"cell": {"a": 4.967, "b": 3.635, "c": 6.876, "beta": 92.32}, "sites": [["Cu", "1a", 0, 0, 0], ["Rh", "1f", 0, 0.5, 0.5], ["Se", "2m", 0.3007, 0, 0.3898], ["Se", "2n", 0.1998, 0.5, 0.8371]], "relaxed_in": "r²SCAN", "starting_structure": "a calculated one from the Alexandria database"}, "ground_state": {"method": "r²SCAN", "program": "dft", "energy_above_hull_meV_per_atom": 7, "band_gap_eV": 0.0, "magnetic_order": "none"}, "notes_on_the_results": {"notes": ["The bands touch, cross or nearly do, so any gap is under 0.05 eV.", "The band edges aren't followed once the gap has closed, so how far the bands overlap or have crossed is unknown."]}, "run_times": {"this_property": ["HSE06 single point with band energies (6 atoms, 128 k-points, bands at 8 k-points): 15 s on 16 vCPUs (AMD EPYC).", "HSE06 single point (6 atoms, 128 k-points): 16 s on 16 vCPUs (AMD EPYC).", "Together these used 8.3 vCPU-minutes."]}}